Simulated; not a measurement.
{"formula": "HgGa2S4", "space_group": "I-4", "property": "relaxed structure and ground state", "method": {"name": "AM05", "program": "VASP 6.6.1", "in_general": "The crystal is relaxed with density functional theory in VASP, a plane-wave PAW code, using AM05, a GGA functional, with spin. DFT starts from a learned potential's guess (PET-MAD or PET-OMat) where that lies near the starting structure, and from the starting structure too where the guess goes far. A few collinear magnetic orders are tried wherever a moment survives, and the relaxation keeps the starting symmetry unless such an order lowers it. All this is at 0 K, for perfectly ordered crystals, without zero-point energy, spin–orbit coupling, a Hubbard U or long-range dispersion forces. VASP gives the energies, forces and stresses, and our own optimiser moves the atoms and the cell, with the stress corrected for the finite cutoff."}, "structure": {"cell": {"a": 5.557, "c": 10.297}, "sites": [["Hg", "2a", 0, 0, 0], ["Ga", "2b", 0, 0, 0.5], ["Ga", "2c", 0, 0.5, 0.25], ["S", "8g", 0.2304, 0.2299, 0.6366]], "relaxed_in": "AM05", "starting_structure": "a measured one from the Crystallography Open Database", "before_relaxation": {"space_group": "I-4", "cell": {"a": 5.511, "c": 10.239}, "sites": [["Hg", "2a", 0, 0, 0], ["Ga", "2b", 0, 0, 0.5], ["Ga", "2c", 0, 0.5, 0.25], ["S", "8g", 0.2282, 0.2325, 0.6374]]}}, "values": {"volume_Å3_per_atom": 22.71, "density_g_per_cm3": 4.89, "band_gap_eV": 1.67, "least_direct_gap_eV": 1.67, "magnetic_order": "none"}, "measured": ["Measured at an unlisted temperature: a = 5.511 Å and c = 10.239 Å (Schwer and Krämer, Zeitschrift für Kristallographie 190, 103, 1990; COD 8104319). The relaxed volume is 2.2% larger. In the measured cell, the relaxed fractional coordinates put every atom within 0.02 Å of its measured place."], "notes_on_the_results": {"notes": ["Relaxed HgGa₂S₄: space group I-4, 7 atoms in the primitive cell, 22.71 Å³ per atom, 4.89 g/cm³", "Neighbours: Hg has 4 S at 2.54 Å [HgS₄ tetrahedron]. Ga1 has 4 S at 2.29 Å [GaS₄ tetrahedron, angles 104 to 112°]. Ga2 has 4 S at 2.29 Å [GaS₄ tetrahedron, angles 105 to 119°]. S has 2 Ga at 2.29 Å (112° apart) and 1 Hg at 2.54 Å. The shortest Hg–Ga distance is 3.79 Å and Ga–Ga 3.79 Å.", "Elemental S couldn't be calculated in AM05, so there is no formation energy.", "Magnetism: no moments survive from a start with parallel spins.", "Band gap (AM05): 1.67 eV, direct, at Γ."]}, "run_times": {"this_calculation": ["VASP, AM05 single point, 2 runs (7 atoms): 22 s (32 k-points, spin-polarised, light settings) and 27 s (128 k-points) on 16 vCPUs (AMD EPYC).", "The learned potential PET-OMat, finite-difference Hessian to precondition DFT's relaxation (7 atoms): 9 s on 4 vCPUs (Intel Xeon).", "VASP, AM05 relaxation (7 atoms, 32 k-points, 3 steps): 49 s on 16 vCPUs (AMD EPYC).", "VASP, AM05 single point with band energies (7 atoms, 4×4×4 k-mesh, bands at 98 k-points): 60 s on 16 vCPUs (AMD EPYC).", "Together these used 43 vCPU-minutes."]}}